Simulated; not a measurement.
{"formula": "K2NaGaAs2", "space_group": "Ibam", "property": "infrared spectrum", "method": {"name": "r²SCAN+rVV10, from the harmonic vibrations at Γ and the Born charges, with the response to a field in r²SCAN", "program": "dft", "known_error": "In our tests of r²SCAN on 200 measured infrared and Raman lines of 41 crystals, half of the frequencies were within 1.6% and nine in ten within 7%, soft ones worst, but no intensity was compared with a measurement."}, "notes": ["By symmetry, the optical modes are 4Ag + 6B1g + 4B2g + 4B3g, seen in Raman spectra alone; 3B1u + 5B2u + 5B3u, seen in infrared spectra alone; and 2Au, seen in neither.", "Only a few kinds of bond are examined in naming a mode's motion, so it may also stretch others.", "The lines are at their harmonic, transverse frequencies. Stability away from Γ wasn't calculated. Intensities are areas, averaged over directions and for a mole of the formula as it's written. A relative one has the largest as 100, and is null where symmetry forbids the line. Brackets give the direction of the field that is absorbed. Only the main shares of the kinetic energy are given.", "The remaining notes are on the crystal's structure and ground state.", "The gap in r²SCAN+rVV10 is typically 20 to 30% too narrow, by our tests."], "values": {"infrared_active_lines": 13, "strongest_line_cm-1": 181, "its_intensity_km_per_mol": 470, "total_intensity_km_per_mol": 1083, "highest_polar_longitudinal_frequency_cm-1": 233, "lines": [{"frequency_cm-1": 79, "symmetry": "B3u (∥ a)", "relative_intensity": 4, "raman_active": false, "kinetic_energy": "K 57%, As 32%"}, {"frequency_cm-1": 80, "symmetry": "B1g", "relative_intensity": null, "raman_active": true, "kinetic_energy": "As 55%, K 40%"}, {"frequency_cm-1": 83, "symmetry": "Au", "relative_intensity": null, "raman_active": false, "kinetic_energy": "K 99%"}, {"frequency_cm-1": 90, "symmetry": "B1u (∥ c)", "relative_intensity": 12, "raman_active": false, "kinetic_energy": "K 75%"}, {"frequency_cm-1": 92, "symmetry": "Ag", "relative_intensity": null, "raman_active": true, "kinetic_energy": "K 86%"}, {"frequency_cm-1": 92, "symmetry": "B2g", "relative_intensity": null, "raman_active": true, "kinetic_energy": "K 37%, Ga 29%, As 22%"}, {"frequency_cm-1": 95, "symmetry": "B3g", "relative_intensity": null, "raman_active": true, "kinetic_energy": "K 96%"}, {"frequency_cm-1": 99, "symmetry": "B2u (∥ b)", "relative_intensity": 10, "raman_active": false, "kinetic_energy": "K 38%, As 29%, Na 17%"}, {"frequency_cm-1": 100, "symmetry": "B1g", "relative_intensity": null, "raman_active": true, "kinetic_energy": "K 89%"}, {"frequency_cm-1": 107, "symmetry": "B3g", "relative_intensity": null, "raman_active": true, "kinetic_energy": "As 53%, Ga 45%"}, {"frequency_cm-1": 114, "symmetry": "B2u (∥ b)", "relative_intensity": 2, "raman_active": false, "kinetic_energy": "As 55%, K 42%"}, {"frequency_cm-1": 118, "symmetry": "B3u (∥ a)", "relative_intensity": 6, "raman_active": false, "kinetic_energy": "K 62%, As 29%"}, {"frequency_cm-1": 118, "symmetry": "B2g", "relative_intensity": null, "raman_active": true, "kinetic_energy": "K 54%, As 27%, Ga 18%"}, {"frequency_cm-1": 125, "symmetry": "Ag", "relative_intensity": null, "raman_active": true, "kinetic_energy": "K 74%, As 26%"}, {"frequency_cm-1": 129, "symmetry": "B1g", "relative_intensity": null, "raman_active": true, "kinetic_energy": "As 50%, Ga 24%, K 21%"}, {"frequency_cm-1": 131, "symmetry": "B3u (∥ a)", "relative_intensity": 3, "raman_active": false, "kinetic_energy": "K 53%, As 45%"}, {"frequency_cm-1": 134, "symmetry": "B2u (∥ b)", "relative_intensity": 21, "raman_active": false, "kinetic_energy": "K 77%, As 15%"}, {"frequency_cm-1": 140, "symmetry": "Ag", "relative_intensity": null, "raman_active": true, "kinetic_energy": "As 63%, K 37%"}, {"frequency_cm-1": 143, "symmetry": "B1g", "relative_intensity": null, "raman_active": true, "kinetic_energy": "As 51%, K 45%"}, {"frequency_cm-1": 145, "symmetry": "B1u (∥ c)", "relative_intensity": 8, "raman_active": false, "kinetic_energy": "Na 66%, Ga 32%"}, {"frequency_cm-1": 148, "symmetry": "B3g", "relative_intensity": null, "raman_active": true, "kinetic_energy": "Ga 42%, Na 32%, As 24%", "motion": "stretches Ga–As"}, {"frequency_cm-1": 158, "symmetry": "B2g", "relative_intensity": null, "raman_active": true, "kinetic_energy": "Na 57%, Ga 30%"}, {"frequency_cm-1": 165, "symmetry": "Au", "relative_intensity": null, "raman_active": false, "kinetic_energy": "As 99%"}, {"frequency_cm-1": 173, "symmetry": "Ag", "relative_intensity": null, "raman_active": true, "kinetic_energy": "As 97%", "motion": "stretches Ga–As"}, {"frequency_cm-1": 181, "symmetry": "B1u (∥ c)", "relative_intensity": 100, "raman_active": false, "kinetic_energy": "As 39%, Ga 35%, Na 26%", "motion": "stretches Ga–As"}, {"frequency_cm-1": 185, "symmetry": "B2g", "relative_intensity": null, "raman_active": true, "kinetic_energy": "As 42%, Na 30%, Ga 22%", "motion": "stretches Ga–As"}, {"frequency_cm-1": 190, "symmetry": "B2u (∥ b)", "relative_intensity": 0, "raman_active": false, "kinetic_energy": "Na 47%, As 25%"}, {"frequency_cm-1": 195, "symmetry": "B3u (∥ a)", "relative_intensity": 53, "raman_active": false, "kinetic_energy": "As 39%, Ga 33%, Na 27%", "motion": "stretches Ga–As"}, {"frequency_cm-1": 209, "symmetry": "B3g", "relative_intensity": null, "raman_active": true, "kinetic_energy": "Na 66%, As 19%"}, {"frequency_cm-1": 217, "symmetry": "B1g", "relative_intensity": null, "raman_active": true, "kinetic_energy": "Ga 54%, As 30%", "motion": "stretches Ga–As"}, {"frequency_cm-1": 225, "symmetry": "B2u (∥ b)", "relative_intensity": 10, "raman_active": false, "kinetic_energy": "Ga 48%, As 28%, Na 20%", "motion": "stretches Ga–As"}, {"frequency_cm-1": 225, "symmetry": "B3u (∥ a)", "relative_intensity": 1, "raman_active": false, "kinetic_energy": "Na 57%, Ga 31%"}, {"frequency_cm-1": 232, "symmetry": "B1g", "relative_intensity": null, "raman_active": true, "kinetic_energy": "Na 78%, Ga 16%"}]}, "structure": {"cell": {"a": 6.671, "b": 14.743, "c": 6.535}, "sites": [["K", "8j", 0.2401, 0.1727, 0], ["Na", "4a", 0, 0, 0.25], ["Ga", "4b", 0.5, 0, 0.25], ["As", "8j", 0.2032, 0.4046, 0]], "relaxed_in": "r²SCAN+rVV10", "starting_structure": "a measured one from the Crystallography Open Database"}, "ground_state": {"method": "r²SCAN+rVV10", "program": "dft", "energy_above_hull_meV_per_atom": 0, "magnetic_order": "none"}, "notes_on_the_results": {"notes": ["The Born charges, as means over directions and each element's atoms, are 1.12 for K, 0.80 for Na, 2.02 for Ga and −2.53 for As. A line's dipole needn't follow from the mean Born charges, since their principal values run from 0.90 to 1.40 for K, from 0.23 to 1.35 for Na, from 0.95 to 3.70 for Ga and from −3.33 to −1.49 for As."]}, "run_times": {"this_property": ["r²SCAN+rVV10 finite-difference Γ-point phonons with their ground state (12 atoms, 75 k-points): 1.8 min on 16 vCPUs (Intel Xeon).", "r²SCAN DFPT permittivity and Born charges with their ground state (12 atoms, 75 k-points, further k-points of its own for the field's response): 4.5 min on 4 vCPUs (Intel Xeon Platinum 8488C).", "Together these used 47 vCPU-minutes."]}}